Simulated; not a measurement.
{"formula": "Ca2IrPd3Si4", "space_group": "P-4m2", "property": "Bader charges", "method": {"name": "r²SCAN, with Bader's analysis of the density", "program": "our DFT code", "known_error": "In our tests on over 100 crystals, our DFT code's and VASP's mean charges of an element differed by 0.01 e in the median, and by about 0.3 e at most, in perchlorates, where our DFT code's match a calculation with all the electrons."}, "notes": ["Sites are numbered by element in the order of the structure's list, and are given only where an element's atoms differ by 0.05 e or more.", "A Bader charge is not an oxidation state: in a salt it's usually smaller, and in an alloy it also counts how the atoms share the space.", "Our own script averages the atoms' charges, and gives any maximum of the density on a bond between two like atoms of a non-metal or metalloid to those atoms.", "Electrons between the atoms, as in an electride, count as an atom's unless the density has a maximum there.", "The values leave out spin–orbit coupling."], "values": {"mean_charges_e": {"Ca": 1.42, "Ir": -1.52, "Pd": -1.07, "Si": 0.48}, "charges_of_unlike_sites_e": {"Pd1": -0.71, "Pd2": -1.25, "Si1": 0.37, "Si2": 0.36, "Si3": 0.59}, "mean_basin_volumes_Å3": {"Ca": 12.9, "Ir": 23.7, "Pd": 20.9, "Si": 14.7}}, "structure": {"cell": {"a": 4.078, "c": 10.294}, "sites": [["Ca", "2g", 0, 0.5, 0.2539], ["Ir", "1a", 0, 0, 0], ["Pd", "1b", 0.5, 0.5, 0], ["Pd", "2g", 0, 0.5, 0.6327], ["Si", "1c", 0.5, 0.5, 0.5], ["Si", "1d", 0, 0, 0.5], ["Si", "2g", 0, 0.5, 0.8715]], "relaxed_in": "r²SCAN", "starting_structure": "a calculated one from the Alexandria database"}, "ground_state": {"method": "r²SCAN", "program": "our DFT code", "energy_above_hull_meV_per_atom": 55, "magnetic_order": "none"}, "run_times": {"this_property": ["Our DFT code, r²SCAN single point with Bader charges (10 atoms, 576 k-points): 40 s on 4 vCPUs (AMD EPYC)."]}}